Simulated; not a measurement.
{"subject": "a clean grain boundary", "material": "Ta (bcc)", "boundary": "Σ19 (331)[1-10] symmetric tilt boundary", "method": "Plane-wave PAW DFT in our DFT code, at 0 K, without vibrations or spin–orbit coupling. The cell is a periodic bicrystal of 134 atoms, with two equivalent boundaries about 13 Å apart. r²SCAN relaxed its atoms (to 0.01 eV/Å, from a shaken start in place of the program's test for saddles) and its third vector, with the other two held at r²SCAN's bulk lattice. The boundary's energy is the bicrystal's excess over the perfect crystal, on the same k-points in the plane. The work of separation is the energy to part one boundary into two faces in the same repeat, so it has no plastic work and no larger reconstruction. The faces are as the cut leaves them, and may keep part of the boundary. r²SCAN relaxed the faces on a coarser mesh, and their energy is on the bicrystal's. The values in PBEsol and RPBE are single points on r²SCAN's structures, scaled evenly to each method's own bulk volume. The bicrystal's mesh has 38 k-points, a Gaussian smearing of 0.15 eV is extrapolated to none, and the smooth cutoff's middle is 450 eV in r²SCAN, 450 eV in PBEsol and 450 eV in RPBE. The search for lower electronic states was on for these energies.", "search": "Potentials only proposed the structures. 3,274 trials, many with annealing, varied the grains' slide and the boundary's number of atoms, in repeats of up to 2 coincidence cells. Most ran on the learned potential NEP89, and the learned potential PET-MAD ranked the best. The first two searches, which were independent, ended on the same energy. r²SCAN relaxed 7 candidates, and this is the lowest that ended soundly, or the simplest within 0.003 J/m² plus 0.7% of it. The cut is the weakest that the potential found among 126 flat and wavy ones, with the two weakest compared in r²SCAN.", "lab_check": "This sort missed its lab check, of clean boundaries in metals. The median of three of our higher-energy boundaries stood for a polycrystal. The energies were measured hot, and ours are at 0 K. Works of separation are unchecked.", "our_tests": "These are of samples from all our crystals. Of 62 boundaries searched again, about three times as long and from other seeds, 4 fell by 3 to 5% in energy and no other by over 1%. In 30, grains 1.7 times as thick changed the energy by 1.3% on average (at most 6.5%), and the excess volume by 0.03 Å (10% of its mean). Relaxing 13 again, with no symmetry and the program's own tolerances and test for saddles, left 12 within 0.5%, while one grain of the other transformed. On six, VASP's r²SCAN was within 3% of our DFT code's in the work of separation, and in the energy within 4%, or 0.003 J/m² for a twin of 0.02.", "doubts": ["Some of these results are doubtful; see the notes after them."], "geometry": {"relation": "The upper grain is the lower one turned by 180° about the boundary's normal.", "disorientation_deg": 26.5, "lower_grain's_directions": {"x": "[1-10]", "y": "[11-6]"}, "r²SCAN_lattice_constants_A": [3.305, 3.305, 3.305], "in_series": ["symmetric tilt about [1-10], at 153.5° (the tilt angle, which is 0° on (001))"]}, "boundary_energy_J_m2": {"r²SCAN": 1.347, "PBEsol": 1.384, "RPBE": 1.249}, "work_of_separation_J_m2": {"r²SCAN": 4.28, "PBEsol": 4.33, "RPBE": 3.64}, "agreement": "The methods agree on the sign of the boundary's energy, and span 10% of r²SCAN's value. The methods agree on the sign of the work of separation, and span 16% of r²SCAN's value.", "r²SCAN_plain_faces": {"about": "r²SCAN relaxed the perfect crystal's slab, 14 Å thick or more and in its smallest repeat, at the flat cut on this plane that the potential found weakest. Where the grains' planes differ, it's the mean of their two slabs. The work to those faces is the work of that cleaving less the boundary's energy.", "work_of_cleaving_the_perfect_crystal_J_m2": 5.61, "work_of_separation_to_those_faces_J_m2": 4.26}, "r²SCAN_form": {"about": "A bond joins atoms within 3.99 Å. An atom is disturbed if its nearest shells, of twelve or more atoms, lie, as a root mean square, over a tenth of the shortest bond from their places in either grain. A hole's radius is the distance from its middle to the nearest nucleus. Counts are for one boundary.", "excess_volume_A3_per_A2": 0.12, "repeat_in_coincidence_cells": 2, "repeat's_area_A2": 95.2, "the_boundary's_plane_is": "no mirror or glide plane", "disturbed_atoms_per_nm2": 32.6, "net_bonds_missing_per_nm2": 2.1, "bonds_cut_in_separation_per_nm2": 56.7, "shortest_distances_A": {"bicrystal": {"Ta–Ta": 2.62}, "bulk": {"Ta–Ta": 2.86}}, "roomiest_hole's_radius_A": {"bicrystal": 2.21, "bulk": 1.85}}, "r²SCAN_sites": {"about": "The 12 most disturbed of the boundary's unlike sites, and then the bulk's.", "columns": ["element", "height_over_the_boundary_A", "in_each_repeat", "bonds", "shortest_bond_A", "mean_bond_A", "voronoi_volume_A3", "bader_charge_e"], "rows": [["Ta", -0.11, 1, 12, 2.73, 2.93, 17.3, -0.18], ["Ta", -0.19, 1, 15, 2.62, 3.22, 20.0, 0.1], ["Ta", -0.04, 1, 15, 2.62, 3.22, 20.0, 0.11], ["Ta", -1.15, 1, 16, 2.86, 3.22, 20.1, 0.28], ["Ta", 0.94, 1, 16, 2.87, 3.22, 20.1, 0.28], ["Ta", 0.68, 1, 13, 2.68, 2.98, 17.5, -0.07], ["Ta", -0.91, 1, 13, 2.68, 2.98, 17.5, -0.06], ["Ta", 0.76, 1, 13, 2.66, 3.03, 17.5, -0.23], ["Ta", -0.99, 1, 13, 2.67, 3.03, 17.5, -0.22], ["Ta", 2.11, 1, 13, 2.62, 3.08, 17.8, -0.33], ["Ta", -2.32, 1, 13, 2.62, 3.07, 17.8, -0.31], ["Ta", 1.0, 1, 13, 2.64, 3.0, 17.5, -0.14], ["Ta", "bulk", null, 14, 2.86, 3.05, 18.0, 0.0]]}, "r²SCAN_other_forms": [{"repeat_in_coincidence_cells": 1, "boundary_energy_J_m2": 1.558, "excess_volume_A3_per_A2": 0.12}, {"repeat_in_coincidence_cells": 1, "boundary_energy_J_m2": 1.569, "excess_volume_A3_per_A2": 0.15}], "r²SCAN_structure": {"about": "The relaxed bicrystal, in Cartesian Å. One boundary lies at z = 12.82, and the other at about 0.", "cell": [[9.347, 0.0, 0.0], [-2.337, 10.186, 0.0], [0.0, 0.0, 25.648]], "atoms": ["Ta 4.61 4.62 0.68", "Ta 0.08 4.51 0.76", "Ta 4.66 9.60 0.94", "Ta 6.98 2.72 1.00", "Ta 2.38 2.71 1.01", "Ta 4.69 1.16 1.07", "Ta 0.00 1.18 1.13", "Ta 0.02 9.80 1.23", "Ta 7.09 8.36 1.92", "Ta 2.30 8.47 2.11", "Ta 7.04 5.29 2.33", "Ta 4.63 6.84 2.40", "Ta 0.10 6.80 2.45", "Ta 2.36 5.10 2.62", "Ta 4.70 3.45 3.14", "Ta 0.00 3.39 3.18", "Ta 7.02 1.76 3.46", "Ta 2.34 1.79 3.51", "Ta 0.03 0.22 3.82", "Ta 4.66 0.28 3.86", "Ta 4.68 8.88 4.22", "Ta 0.00 8.86 4.23", "Ta 7.01 7.21 4.59", "Ta 2.36 7.20 4.67", "Ta 4.68 5.63 4.99", "Ta 0.02 5.63 5.00", "Ta 7.02 4.07 5.26", "Ta 2.35 4.04 5.34", "Ta 4.69 2.43 5.72", "Ta 0.00 2.41 5.74", "Ta 7.02 0.81 6.10", "Ta 2.35 0.82 6.14", "Ta 7.03 9.37 6.47", "Ta 2.34 9.37 6.49", "Ta 4.68 7.76 6.86", "Ta 0.01 7.76 6.88", "Ta 7.03 6.14 7.25", "Ta 2.35 6.11 7.34", "Ta 4.69 4.55 7.60", "Ta 0.00 4.55 7.60", "Ta 7.03 2.97 7.93", "Ta 2.33 2.98 8.01", "Ta 4.66 1.32 8.37", "Ta 0.02 1.30 8.38", "Ta 4.67 9.91 8.73", "Ta 0.02 9.95 8.77", "Ta 7.03 8.40 9.10", "Ta 2.33 8.40 9.12", "Ta 4.69 6.78 9.43", "Ta 0.00 6.74 9.45", "Ta 7.03 5.09 9.97", "Ta 4.78 3.38 10.15", "Ta -0.06 3.35 10.21", "Ta 2.36 4.88 10.28", "Ta 6.97 1.71 10.50", "Ta 2.41 1.82 10.68", "Ta 4.68 0.36 11.34", "Ta 0.00 9.01 11.47", "Ta 4.69 9.01 11.51", "Ta 2.33 7.43 11.58", "Ta 7.03 7.50 11.60", "Ta -0.02 0.60 11.68", "Ta 4.77 5.65 11.84", "Ta -0.06 5.58 11.92", "Ta 7.50 3.14 12.63", "Ta 1.16 3.16 12.71", "Ta 4.18 3.12 12.79", "Ta 2.40 5.57 13.50", "Ta 6.93 5.67 13.59", "Ta 2.35 0.59 13.76", "Ta 0.03 7.46 13.82", "Ta 4.63 7.48 13.84", "Ta 2.33 9.02 13.89", "Ta 7.01 9.01 13.95", "Ta 7.00 0.39 14.05", "Ta -0.08 1.83 14.74", "Ta 4.71 1.72 14.93", "Ta -0.03 4.89 15.16", "Ta 2.38 3.35 15.22", "Ta 6.91 3.39 15.27", "Ta 4.65 5.08 15.45", "Ta 2.31 6.74 15.96", "Ta 7.01 6.79 16.00", "Ta -0.01 8.43 16.28", "Ta 4.67 8.39 16.33", "Ta 6.98 9.96 16.65", "Ta 2.35 9.91 16.69", "Ta 2.33 1.31 17.05", "Ta 7.01 1.32 17.05", "Ta 0.00 2.97 17.41", "Ta 4.65 2.98 17.49", "Ta 2.33 4.55 17.82", "Ta 6.99 4.56 17.83", "Ta -0.01 6.12 18.08", "Ta 4.66 6.15 18.17", "Ta 2.32 7.75 18.54", "Ta 7.01 7.77 18.56", "Ta -0.01 9.38 18.92", "Ta 4.66 9.37 18.97", "Ta -0.02 0.81 19.29", "Ta 4.67 0.82 19.31", "Ta 2.33 2.43 19.68", "Ta 7.00 2.43 19.71", "Ta -0.01 4.04 20.08", "Ta 4.66 4.08 20.16", "Ta 2.32 5.63 20.42", "Ta 7.01 5.64 20.43", "Ta -0.02 7.21 20.75", "Ta 4.68 7.21 20.84", "Ta 2.35 8.86 21.19", "Ta 6.99 8.88 21.21", "Ta 2.34 0.28 21.55", "Ta 6.99 0.24 21.60", "Ta -0.02 1.78 21.93", "Ta 4.68 1.79 21.95", "Ta 2.33 3.40 22.25", "Ta 7.01 3.45 22.28", "Ta -0.02 5.09 22.79", "Ta 2.23 6.81 22.98", "Ta 7.07 6.83 23.03", "Ta 4.65 5.31 23.10", "Ta 0.04 8.48 23.32", "Ta 4.60 8.36 23.51", "Ta 2.33 9.83 24.16", "Ta 7.01 1.17 24.30", "Ta 2.33 1.18 24.34", "Ta 4.68 2.76 24.40", "Ta -0.02 2.68 24.42", "Ta 7.03 9.58 24.50", "Ta 2.25 4.54 24.66", "Ta 7.07 4.60 24.74", "Ta -0.49 7.05 25.46", "Ta 5.85 7.03 25.54", "Ta 2.83 7.07 25.61"]}, "notes_on_the_results": {"doubts": ["The grains are distorted even in their middles (an atom's neighbours lie up to 0.16 Å from their places), so the two boundaries interact. ", "Its other forms may differ from it only in their grains' thickness."]}, "run_times": ["search for the boundary's low forms, on the learned potential NEP89 (in LAMMPS) and the learned potential PET-MAD, 2 runs: 339 to 700 s each on 16 vCPUs (AMD EPYC, Intel Xeon).", "r²SCAN relaxation of the bulk, in our DFT code (1 atoms): 16 s on 16 vCPUs (AMD EPYC).", "r²SCAN relaxation of one form of the boundary, with single points of it and of the perfect crystal, in our DFT code, 2 runs (134 atoms): 853 to 1,025 s each on 32 vCPUs (AMD EPYC, Intel Xeon).", "r²SCAN relaxation of one form of the boundary, with single points of it and of the perfect crystal, in our DFT code, 5 runs (66 to 70 atoms): 759 to 1,563 s each on 16 vCPUs (AMD EPYC 9755, Intel Xeon, Intel Xeon 6975P-C).", "r²SCAN single points of the bicrystal and the perfect crystal, in our DFT code (134 atoms): 8,122 s on 32 vCPUs (Intel Xeon).", "search for the weakest cut, on the learned potential PET-MAD (134 atoms): 129 s on 16 vCPUs (Intel Xeon).", "r²SCAN relaxation and single point of the cleaved cell, in our DFT code, in which at least one calculation stopped for want of memory (134 atoms): 4,796 s on 32 vCPUs (AMD EPYC 9755).", "r²SCAN relaxation and single point of the cleaved cell, in our DFT code, 2 runs (37 to 134 atoms): 43 to 188 s each on one H100.", "r²SCAN relaxation and single point of the cleaved cell, in our DFT code (134 atoms): 5,072 s on 32 vCPUs (Intel Xeon).", "PBEsol relaxation of the bulk, in our DFT code (1 atoms): 15 s on 16 vCPUs (AMD EPYC).", "PBEsol single points of the bicrystal and the perfect crystal, in our DFT code (134 atoms): 77 s on one H100.", "PBEsol single point of the cleaved cell, in our DFT code (134 atoms): 65 s on one H100.", "RPBE relaxation of the bulk, in our DFT code (1 atoms): 19 s on 16 vCPUs (AMD EPYC).", "RPBE single points of the bicrystal and the perfect crystal, in our DFT code (134 atoms): 89 s on one H100.", "RPBE single point of the cleaved cell, in our DFT code (134 atoms): 71 s on one H100.", "r²SCAN single points of the bicrystal and the perfect crystal, in our DFT code, 2 runs (68 to 70 atoms): 58 to 80 s each on one H100.", "search for the perfect crystal's weakest flat cut, on the learned potential PET-MAD (37 atoms): 23 s on 8 vCPUs (Intel Xeon)."]}